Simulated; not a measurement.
{"formula": "C11H12O5S", "space_group": "P-1", "property": "Bader charges", "method": {"name": "r²SCAN+rVV10, with Bader's analysis of the density", "program": "our DFT code", "known_error": "In our tests on over 100 crystals, our DFT code's and VASP's mean charges of an element differed by 0.01 e in the median, and by about 0.3 e at most, in perchlorates, where our DFT code's match a calculation with all the electrons."}, "notes": ["Sites are numbered by element in the order of the structure's list, and are given only where an element's atoms differ by 0.05 e or more.", "A Bader charge is not an oxidation state: in a salt it's usually smaller, and in an alloy it also counts how the atoms share the space.", "Our own script averages the atoms' charges, and gives any maximum of the density on a bond between two like atoms of a non-metal or metalloid to those atoms.", "The remaining notes are on the crystal's structure and ground state.", "In a crystal of molecules, the gap in r²SCAN+rVV10 was typically 35 to 45% narrower than by G₀W₀ in our tests."], "values": {"mean_charges_e": {"C": 0.19, "H": 0.14, "O": -1.29, "S": 2.63}, "charges_of_unlike_sites_e": {"C1": 0.02, "C2": -0.01, "C3": -0.02, "C4": -0.23, "C5": 0.0, "C6": 1.65, "C7": 1.02, "C8": -0.02, "C9": -0.21, "C10": -0.03, "C11": -0.01, "H1": 0.08, "H2": 0.12, "H3": 0.1, "H4": 0.06, "H5": 0.07, "H6": 0.07, "H7": 0.13, "H8": 0.09, "H9": 0.1, "H10": 0.65, "H11": 0.09, "H12": 0.12, "O1": -1.23, "O2": -1.38, "O3": -1.19, "O4": -1.39, "O5": -1.26}, "mean_basin_volumes_Å3": {"C": 9.4, "H": 5.4, "O": 18.1, "S": 6.9}}, "structure": {"cell": {"a": 5.074, "b": 10.367, "c": 10.84, "alpha": 97.56, "beta": 102.26, "gamma": 101.93}, "sites": [["C", "2i", 0.0345, 0.2025, 0.4239], ["C", "2i", 0.0449, 0.7199, 0.6816], ["C", "2i", 0.1232, 0.5051, 0.8255], ["C", "2i", 0.1292, 0.0518, 0.869], ["C", "2i", 0.1579, 0.4059, 0.8972], ["C", "2i", 0.2078, 0.883, 0.5437], ["C", "2i", 0.2121, 0.6234, 0.6452], ["C", "2i", 0.2545, 0.5199, 0.7256], ["C", "2i", 0.3284, 0.323, 0.8697], ["C", "2i", 0.4255, 0.4356, 0.6993], ["C", "2i", 0.463, 0.3366, 0.7711], ["H", "2i", -0.0083, 0.5705, 0.8467], ["H", "2i", 0.0791, 0.9317, 0.1415], ["H", "2i", 0.0514, 0.3902, 0.9724], ["H", "2i", 0.144, 0.3325, 0.296], ["H", "2i", 0.1641, 0.2697, 0.5108], ["H", "2i", 0.1588, 0.1358, 0.3927], ["H", "2i", 0.154, 0.9699, 0.9208], ["H", "2i", 0.1691, 0.786, 0.7716], ["H", "2i", 0.1825, 0.0336, 0.7771], ["H", "2i", 0.3413, 0.9501, 0.4062], ["H", "2i", 0.4041, 0.7289, 0.2488], ["H", "2i", 0.4736, 0.5527, 0.3787], ["O", "2i", 0.1746, 0.8863, 0.4206], ["O", "2i", 0.2975, 0.2315, 0.0819], ["O", "2i", 0.3124, 0.6306, 0.5526], ["O", "2i", 0.3507, 0.8228, 0.0318], ["O", "2i", 0.4146, 0.9499, 0.6264], ["S", "2i", 0.372, 0.1964, 0.9625]], "relaxed_in": "r²SCAN+rVV10", "starting_structure": "a measured one from the Crystallography Open Database"}, "ground_state": {"method": "r²SCAN+rVV10", "program": "our DFT code", "energy_above_hull_meV_per_atom": 195, "magnetic_order": "none"}, "notes_on_the_results": {"notes": ["The remaining notes are on the crystal's structure and ground state.", "Its volume ends 5% smaller than in the measured structure from which it began. The calculation leaves out thermal and zero-point expansion."]}, "run_times": {"this_property": ["Our DFT code, r²SCAN+rVV10 single point with Bader charges (58 atoms, 84 k-points): 30 s on 16 vCPUs (AMD EPYC)."]}}